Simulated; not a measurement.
{"property": "core-level binding energies and their shifts (XPS)", "surface": "bare monoclinic ZrO₂(-111)", "species": "CO (carbon monoxide), adsorbed whole. Its C is bonded to 1 Zr of the surface.", "structure_from": "r²SCAN+rVV10 in our DFT code relaxed it, after a search with a learned potential. It's the lowest structure found in which the adsorbate stays whole, and its reactions, which may lead lower, weren't searched for. In that functional it lies at -0.56 eV from the clean slab and the free adsorbate.", "series": ["Core levels after adsorption of light diatomic gases on bare monoclinic ZrO₂(-111), changing the molecule", "Core levels after adsorption of CO on bare oxides, changing the oxide", "Core levels after adsorption of CO on monoclinic ZrO₂(-111), changing how the surface is ended"], "slab": "The slab was cut from the bulk crystal, with 3 trilayers, of which the lowest is held. Its back is bare and relaxed. Here its cell has 73 O, 36 Zr and C in all, on 1.33 nm², which makes 0.75 of the added species per nm².", "definition": "A binding energy is the energy that takes one electron out of that atom's core shell, with the other electrons relaxed and the nuclei held, as in the main line of an X-ray photoelectron spectrum (XPS). It counts from the clean face's vacuum level, with the substrate's own lines held where they are on the clean face, as spectra are aligned in practice. A measured spectrum counts from the sample's Fermi level, and so lies several eV lower, so it's the distances between the lines here, the substrate's included, that compare with one. A shift is this line less the other, so that a positive one is a higher binding energy. Its initial-state part is the change in the depth of the shell's Kohn–Sham level without a hole, and its final-state part is the rest, which is negative where the hole is better screened. Satellites, multiplets and vibrations are left out.", "method": "Plane-wave PAW DFT in VASP 6.6.1, in r²SCAN, HSE06 and PBEsol, all on that one structure, with a cutoff of 450 eV, real-space projectors, Gaussian smearing of 0.05 eV, the Γ point, and the Coulomb kernel cut off across the vacuum. The PAW files are O, Zr_sv and C. Each energy is the difference of two self-consistent total energies, with and without the hole (ΔSCF). The hole is spherical and has no spin, and the rest of the core is frozen. The runs have no spin. The electron leaves the slab. Our own classical correction turns the thin slab, with a hole in every cell, into a thick solid with one hole. It treats the hole as a charge in a layered dielectric (after Komsa and Pasquarello, Phys. Rev. Lett. 110, 095505, 2013), whose permittivity is the slab's own answer to a field in r²SCAN. With a hole the bands' fillings are held, with few or no empty bands, so VASP's warnings of too few bands and of their order are expected. The energy is minimised until a step gains under 3 meV, or for at most 16 steps (twice, if those still gain over 30), in PBEsol from the ground state's orbitals, and then in each other functional from the last one's. That aims at the state which grows out of the ground state, though where the hole pulls an empty level down, electrons can drift into it. Charges are Bader's, from critic2, and count the hole's own. They're only a rough guide to a shift, since a hole makes its atom's basin swell, and the border between two atoms of one element moves easily. So a species' gain of Bader electrons overstates what the hole draws from the slab, most of all where its atom is bonded to the surface. A bond here is a distance within about 0.4 Å of the sum of two covalent radii.", "scale": "The calculation gives only differences, so each functional is made to match one measured line of each element, which no shift depends on: C 1s at 290.84 eV in CH4 gas (as given by Wang and Chong, 2025); O 1s at 539.9 eV in H2O gas (as given by Ozaki et al., 2016); Zr 3d5/2 at 178.8 eV from the Fermi level in zirconium (as given by the X-Ray Data Booklet), with HSE06 made to match r²SCAN on ZrCl4 gas instead. ", "known_errors": "Our lab check was on OH, water and small molecules on oxides, half of them on TiO₂. r²SCAN missed 14 measured shifts between two lines of one element in one sample by 0.30 eV on average, or 11% of their mean size (HSE06 by 0.31 eV and PBEsol by 0.29 eV), and by 1.1 at most, and had the right sign in 14 of the 14 of 0.2 eV or more. It missed 4 distances between lines of unlike elements by 0.34 eV on average, or 0.16% (HSE06 by 0.26 eV and PBEsol by 0.53 eV), and by 0.5 at most. That met our own marks. It had no case like this one, with such a species on this sort of substrate, so these values' errors may be larger. A transition metal's own line in a compound is less sure: r²SCAN missed 6 measured shifts of Ti, Cr, Fe and Co between gases by 0.45 eV on average, or 18% (HSE06 by 0.30 eV). The scale of Zr is set in a metallic crystal, and carries over to other materials less well. On such scales r²SCAN's binding energies of gases were off from measurements by -0.1 to +0.1 eV for Sn, -1.2 to -0.3 eV for Ti, -1.1 to -0.3 eV for Cr, +0.3 to +0.4 eV for Fe and +0.2 to +0.9 eV for Co (at most 0.3%), and no other element was tested. A distance between such a line and another element's has that error too, and shifts between like compounds should be surer. On the molecules by which we chose the PAW files, r²SCAN's shifts differed on average from those of all-electron PySCF, whose whole core relaxes, by 0.05 eV for C (1%; 10 molecules; 0.03 eV in the final-state part alone), 0.03 eV for O (2%; 8 molecules; 0.05 eV in the final-state part alone) and 0.05 eV for Zr (2%; 4 molecules; 0.05 eV in the final-state part alone). In tests on a few insulators and semiconductors, a line moved by 0.03 eV on average and 0.16 at most with the holes twice as far apart, at the same coverage (21 holes, in PBEsol); by 0.03 eV on average and 0.10 at most with a thicker slab (9 holes, in PBEsol); by 0.01 eV on average and 0.08 at most with a finer k-mesh (15 holes, in PBEsol); by 0.03 eV on average and 0.13 at most with a cutoff of 600 eV and exact projectors (9 holes, in r²SCAN). Between our thin slabs of one compound, the distance of the substrate's own lines from each other varies by up to about 0.4 eV (0.7 in SrTiO₃). No shift of a surface species from a free molecule was checked against measurements, and such a one also has the error of the face's vacuum level. The lines are for this coverage, and include the field of the species in the other cells. In three PBEsol tests outside metals, a quarter of the coverage moved a line by 0.14 to 0.37 eV, or 14 to 27% of the species' change to the vacuum level. A line also depends on its structure: bonds 0.02 Å shorter moved one molecule's Hf 4f by 0.22 eV.", "substrate": {"about": "Its own lines are of a hole on one atom near the clean slab's middle, which is only 4 Å under its outermost atoms, moved by their initial-state shifts to the mean of that element's atoms there.", "binding_energy_eV": {"Zr 3d5/2": {"r²SCAN": 186.73, "HSE06": 186.76, "PBEsol": 186.43}, "O 1s": {"r²SCAN": 535.15, "HSE06": 535.18, "PBEsol": 535.34}}, "standard_deviation_of_those_atoms'_levels_in_r²SCAN_eV": {"Zr": 0.09, "O": 0.29}, "electronic_permittivity_in_the_slab's_middle_in_r²SCAN": 4.9, "change_of_the_vacuum_level_from_the_clean_face's_in_r²SCAN_eV": -0.15}, "lines": [{"line": "C 1s", "atom": "C1", "which_is": "C in CO, bonded to O, and to Zr of the surface", "atoms_like_it_with_itself": 1, "bond_lengths_ang": {"O": [1.12], "surface Zr": [2.56]}, "height_over_the_clean_face's_outermost_heavy_atom_ang": 1.3, "rerun": "So r²SCAN and HSE06 were run again from r²SCAN's own ground state, which stops sooner, with less of that transfer, and those are the values here. Where a transfer is real, the first value may be the better one. PBEsol's correction for the images takes the new dipole too. At first r²SCAN gave 293.60 eV.", "doubt": "Its energy was slow to settle, probably as electrons drifted into a level that the hole pulls down. So every functional's value may include some or all of that transfer, and a measured line may be split, or lie higher. ", "binding_energy_eV": {"r²SCAN": 293.74, "HSE06": 294.51, "PBEsol": 293.56}, "shifts": [{"from": "free CO's C bonded to O", "eV": {"r²SCAN": -2.6, "HSE06": -2.0, "PBEsol": -2.83}, "initial-state_part_in_r²SCAN_eV": 0.97, "final-state_part_in_r²SCAN_eV": -3.57}], "in_r²SCAN": {"bader_charge_without_and_with_the_hole_e": [1.11, 0.75], "species'_gain_of_bader_electrons_with_the_hole": 0.65, "correction_for_the_hole's_images_already_included_eV": 2.32}}, {"line": "O 1s", "atom": "O2", "which_is": "O in CO, bonded to C", "atoms_like_it_with_itself": 1, "bond_lengths_ang": {"C": [1.12]}, "height_over_the_clean_face's_outermost_heavy_atom_ang": 2.4, "doubt": "Its energy was slow to settle, probably as electrons drifted into a level that the hole pulls down. So every functional's value may include some or all of that transfer, and a measured line may be split, or lie higher. ", "binding_energy_eV": {"r²SCAN": 540.62, "HSE06": 540.96, "PBEsol": 540.49}, "shifts": [{"from": "the substrate's own line", "eV": {"r²SCAN": 5.47, "HSE06": 5.78, "PBEsol": 5.15}, "initial-state_part_in_r²SCAN_eV": 3.76, "final-state_part_in_r²SCAN_eV": 1.71}, {"from": "free CO's O bonded to C", "eV": {"r²SCAN": -2.03, "HSE06": -1.65, "PBEsol": -2.25}, "initial-state_part_in_r²SCAN_eV": 0.77, "final-state_part_in_r²SCAN_eV": -2.8}], "in_r²SCAN": {"bader_charge_without_and_with_the_hole_e": [-1.11, -0.64], "species'_gain_of_bader_electrons_with_the_hole": 0.5, "correction_for_the_hole's_images_already_included_eV": 2.44}}, {"line": "Zr 3d5/2", "atom": "Zr3", "which_is": "surface Zr bonded to 6 O, and to C of the species", "atoms_like_it_with_itself": 1, "bond_lengths_ang": {"O": [2.06, 2.08, 2.12, 2.17, 2.24, 2.28], "species C": [2.56]}, "height_over_the_clean_face's_outermost_heavy_atom_ang": -1.1, "binding_energy_eV": {"r²SCAN": 186.92, "HSE06": 186.97, "PBEsol": 186.59}, "shifts": [{"from": "the substrate's own line", "eV": {"r²SCAN": 0.19, "HSE06": 0.21, "PBEsol": 0.17}, "initial-state_part_in_r²SCAN_eV": 0.14, "final-state_part_in_r²SCAN_eV": 0.05}], "in_r²SCAN": {"bader_charge_without_and_with_the_hole_e": [2.63, 2.67], "correction_for_the_hole's_images_already_included_eV": 2.12}}], "agreement_of_the_functionals": {"shifts_whose_sign_they_agree_on": 4, "shifts_whose_sign_they_disagree_on": 0, "their_mean_span": "0.53 eV, or 20% of the shifts' mean size"}, "clean_face's_top_atoms'_binding_energies_in_r²SCAN_eV": ["O bonded to 2 Zr, 0.0 Å deep: 534.21", "Zr bonded to 6 O, 1.4 Å deep: 186.75", "O bonded to 3 Zr, 0.4 Å deep: 534.88", "Zr bonded to 7 O, 1.4 Å deep: 186.50", "O bonded to 4 Zr, 2.1 Å deep: 535.05", "O bonded to 3 Zr, 0.9 Å deep: 534.73", "O bonded to 3 Zr, 2.5 Å deep: 534.99"], "structure": {"about": "In Å, with z along the outward normal. The atoms with lines are numbered, and the rest of the species and the slab's nearest atoms follow.", "cell_ang": [[11.97, 0.0, 0.0], [-4.981, 11.115, 0.0], [0.0, 0.0, 22.0]], "atoms": ["C1 0.00 0.00 0.00", "O2 0.29 0.35 1.03", "Zr3 -0.57 -0.45 -2.45", "O -0.51 -0.81 -4.48", "O -1.77 -2.01 -1.79", "O 1.47 0.13 -2.53", "O 0.69 -2.20 -2.26", "O -2.60 0.02 -3.27", "O -1.19 1.67 -1.87", "O 1.56 2.61 -1.35", "Zr -3.64 -1.90 -2.78", "Zr -2.26 0.09 -5.38", "Zr 2.61 -1.67 -2.79", "Zr -0.61 -3.90 -2.25", "Zr -3.05 2.04 -2.78"]}, "run_times": ["the ground state of a slab in VASP, in PBEsol and then r²SCAN and then HSE06, with its answer to a field (110 atoms): 2,970 s on 16 vCPUs (AMD EPYC).", "a core hole of a slab in VASP, in PBEsol and then r²SCAN and then HSE06, 3 runs (110 atoms): 1,399 to 2,907 s each on 16 vCPUs (AMD EPYC).", "a core hole of a slab in VASP, in r²SCAN and then HSE06 (110 atoms): 2,853 s on 16 vCPUs (Intel Xeon)."]}